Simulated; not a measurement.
{"formula": "CaTi2O2(PO4)2", "space_group": "Fdd2", "property": "large polarons", "method": {"name": "r²SCAN, by Fröhlich's model and Feynman's solution of it, from the band masses, the Born charges and the vibrations at Γ", "program": "dft", "known_error": "In our tests on six simple semiconductors and halides, the electrons' coupling lay within 20% of the value that follows from measurements in five (listed by Devreese, arXiv:cond-mat/0004497) and was half of it in CuCl (whose measured phonon we took from memory), and holes, edges of d or f bands and compounds of Pb, Bi or Po weren't tested."}, "notes": ["Masses are in electron masses, at the polar phonons' energy from each band edge, and α is the Fröhlich coupling. The model leaves out short-range forces, which can trap a carrier whatever its α.", "The remaining notes are on the crystal's structure and ground state.", "In a wide-gap oxide of Ti, V, Nb, Ta, Mo or W, the gap in r²SCAN is typically 0 to 15% below the measured edge of absorption, by our tests."], "caution": "Some of these results are doubtful; see the notes after them.", "structure": {"cell": {"a": 11.732, "b": 16.102, "c": 7.223}, "sites": [["Ca", "8a", 0, 0, 0], ["Ti", "16b", 0.1152, 0.1201, 0.6108], ["P", "16b", 0.0002, 0.2081, 0.9953], ["O", "16b", 0.0001, 0.4171, 0.9955], ["O", "16b", 0.0117, 0.15, 0.828], ["O", "16b", 0.0141, 0.3482, 0.6659], ["O", "16b", 0.1045, 0.2347, 0.4766], ["O", "16b", 0.1071, 0.2631, 0.0139]], "relaxed_in": "r²SCAN", "starting_structure": "a calculated one from the Materials Project"}, "values": {"electron_frohlich_coupling": 5.56, "electron_polaron_binding_meV": null, "electron_polaron_mass_m_e": null, "hole_frohlich_coupling": 4.18, "hole_polaron_binding_meV": 304, "hole_polaron_mass_m_e": 5.4, "mean_longitudinal_polar_phonon_meV": 68}, "ground_state": {"method": "r²SCAN", "program": "dft", "energy_above_hull_meV_per_atom": 44, "magnetic_order": "none"}, "notes_on_the_results": {"notes": ["ε∞ is 3.84 and ε₀ is 22.4, and 1/ε∞ − 1/ε₀, as a mean over directions, is 0.216. The longitudinal polar modes that screen most lie between 26 and 141 meV. One mean stands for them only roughly.", "Electrons, at Γ: the conductivity mass is 2.8, and α uses ⟨√m⟩² = 2.9. Summed over the polar modes, α is 5.56, and with a mean phonon of 68 meV the length √(ħ/2mω) is 4.4 Å. The polaron is bound by 415 meV, and its mass is 15. The polaron's binding and mass count as no value, since so strongly coupled a carrier may well trap itself and hop, which a large polaron's model doesn't describe.", "Holes, at Γ: the conductivity mass is 1.5, and α uses ⟨√m⟩² = 1.7. Summed over the polar modes, α is 4.18, and with a mean phonon of 69 meV the length √(ħ/2mω) is 5.8 Å. The polaron is bound by 304 meV, and its mass is 5.4. With the band's anisotropy, the coupling is taken to add to the polaron's mass as α = 4.78 would in a round band. By direction and band, the masses run from about 0.98 to 3.8 or more, so one mass stands for them only roughly. So heavy a carrier, with so short a length, may really be a small polaron, which this model doesn't describe."]}, "run_times": {"this_property": ["r²SCAN DFPT Γ-point phonons, permittivity and Born charges with their ground state (30 atoms, 32 k-points, further k-points of its own for the field's response): 2.9 min on 16 vCPUs (Intel Xeon).", "r²SCAN DFPT Γ-point phonons with their ground state (30 atoms, 135 k-points): 4.2 min on 16 vCPUs (Intel Xeon).", "r²SCAN single point with band energies (30 atoms, 32 k-points, bands at 56 k-points): 25 s on 16 vCPUs (Intel Xeon).", "Together these used 2.0 vCPU-hours."]}}